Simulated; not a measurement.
{"formula": "Mo2Pd3Pt2", "space_group": "C2/m", "property": "relaxed structure and formation energy", "method": {"name": "r²SCAN", "program": "dft", "known_error": "On alloys and other crystals with few anions or none in our tests, it missed measured formation enthalpies by 0.05 eV per atom and volumes by 1.5% on average. Its competing phases and elements may have used any of our builds. Put on one zero, their energies agreed within 0.13 meV per atom in nine of ten, but about one magnetic run in fifty ended in another state."}, "notes": ["A learned potential took the relaxation's first steps, and DFT finished it. No distortion of lower symmetry was looked for, except any that an order of spins or orbitals brings, so the crystal may be unstable against one.", "The values with spin–orbit coupling rest on a further run, with no atom moved. All the others leave it out.", "The hull is built from a list of measured and predicted phases of these elements, in the same method. Most of those were relaxed by a learned potential and then loosely by DFT, which in a few left the potential's cell as it was.", "In our tests the cohesive energies of 22 transition metals missed by 0.4 eV per atom on average, and a compound carries its elements' errors in proportion.", "The states at the Fermi level are averaged over about 0.1 eV.", "A label such as Pd1 counts that element's sites, in the structure's order.", "The formation energy is relative to bcc Mo, fcc Pd (ferromagnetic in r²SCAN, unlike the real metal; the moments lower that metal by about 10 meV per Pd atom) and fcc Pt.", "Our list of phases has no other structure of this formula, so none was compared."], "values": {"formation_energy_eV_per_atom": -0.165, "energy_above_hull_meV_per_atom": 66, "cohesive_energy_eV_per_atom": 5.15, "band_gap_eV": 0.0, "states_at_fermi_level_per_eV_per_atom": 0.69, "unenhanced_sommerfeld_coefficient_mJ_per_K2_per_mol_of_atoms": 1.63, "density_g_per_cm3": 14.22, "volume_Å3_per_atom": 15.03, "magnetic_order": "none", "formation_energy_with_spin_orbit_eV_per_atom": -0.16, "band_gap_with_spin_orbit_eV": 0.0, "states_at_fermi_level_with_spin_orbit_per_eV_per_atom": 0.71, "dimensions_of_bonding": 3, "is_polar": false, "nearest_neighbours_Å": {"Mo–Mo": 2.68, "Pd–Pt": 2.71, "Pd–Pd": 2.75}, "neighbours": {"Mo": "2 Mo at 2.68 Å, 4 Pt (1 at 2.72, 2 at 2.73 and 1 at 2.83 Å) and 6 Pd at 2.72 to 2.80 Å [cuboctahedron]", "Pd1": "4 Pt at 2.71 Å, 6 Mo (2 at 2.72 and 4 at 2.80 Å) and 2 Pd at 2.81 Å [cuboctahedron]", "Pd2": "4 Pd (2 at 2.75, 1 at 2.79 and 1 at 2.81 Å), 3 Mo (1 at 2.77 and 2 at 2.79 Å) and 5 Pt (2 at 2.78, 1 at 2.80 and 2 at 2.82 Å) [cuboctahedron]", "Pt": "7 Pd at 2.71 to 2.82 Å, 4 Mo (1 at 2.72, 2 at 2.73 and 1 at 2.83 Å) and 1 Pt at 2.92 Å [cuboctahedron]"}, "lowest_mixture_of_other_formulas": [{"formula": "MoPdPt", "space_group": "Imm2", "share_of_atoms": 0.714, "formation_energy_eV_per_atom": -0.258, "structure_is_from": "OQMD"}, {"formula": "MoPd8", "space_group": "I4/mmm", "share_of_atoms": 0.214, "formation_energy_eV_per_atom": -0.092, "structure_is_from": "Alexandria"}, {"formula": "MoPt2", "space_group": "Immm", "share_of_atoms": 0.071, "formation_energy_eV_per_atom": -0.387, "structure_is_from": "the Materials Project"}], "energy_above_that_mixture_meV_per_atom": 66}, "structure": {"cell": {"a": 8.854, "b": 3.875, "c": 6.184, "beta": 97.3}, "sites": [["Mo", "4i", 0.2801, 0, 0.8616], ["Pd", "2a", 0, 0, 0], ["Pd", "4i", 0.1443, 0, 0.4319], ["Pt", "4i", 0.4271, 0, 0.2746]], "relaxed_in": "r²SCAN", "before_relaxation": {"source": "a calculated one from the Alexandria database", "space_group": "C2/m", "cell": {"a": 8.913, "b": 3.908, "c": 6.237, "beta": 97.3}, "sites": [["Mo", "4i", 0.2803, 0, 0.8605], ["Pd", "2a", 0, 0, 0], ["Pd", "4i", 0.144, 0, 0.4317], ["Pt", "4i", 0.4262, 0, 0.2741]]}}, "notes_on_the_results": {"notes": ["No lower state came from starting with parallel or opposed spins."]}, "run_times": {"relaxation_and_ground_state": ["The learned potential PET-MAD, first guess at the structure, which DFT may not use (7 atoms): 14 s on 4 vCPUs (Intel Xeon).", "r²SCAN single point, 7 runs (7 atoms): from 9 s (360 k-points, light settings) to 21 s (320 k-points, spin-polarised, light settings) on 4 vCPUs (AMD EPYC), summing to 1.8 min.", "r²SCAN single point, 5 runs: from 9 s (14 atoms, 160 k-points, spin-polarised, light settings) to 32 s (14 atoms, 180 k-points, spin-polarised, light settings) on 16 vCPUs, summing to 1.7 min.", "r²SCAN relaxation (7 atoms, 360 k-points, 6 steps): 10 s on 16 vCPUs (Intel Xeon).", "r²SCAN single point with band energies (7 atoms, 400 k-points, bands at 543 k-points): 10 s on 16 vCPUs (AMD EPYC).", "r²SCAN single point with density of states (7 atoms, 240 k-points, 1,920-point k-mesh for the density of states): 19 s on 16 vCPUs (Intel Xeon).", "r²SCAN+SOC single point with density of states (7 atoms, 240 k-points, 1,920-point k-mesh for the density of states): 40 s on 16 vCPUs (AMD EPYC).", "Together these used 57 vCPU-minutes."]}}